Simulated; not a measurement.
{"formula": "Ca2Ru3O8", "space_group": "C2/m", "property": "magnetic ordering temperature, exchange couplings and magnons", "method": {"name": "r²SCAN linear response, with a classical Monte Carlo", "program": "The DFT code and UppASD 6.0.2"}, "notes": ["The spins are turned slightly, with all the electrons free to relax, and the energy is mapped on E = −Σ J e·e over pairs of unit vectors, so a positive J favours parallel spins.", "The Curie–Weiss temperature is much rougher than an ordering temperature, and can have the wrong sign where couplings compete.", "A coupling's neighbours are the number of such pairs that an atom of its first site has, on average.", "With the same couplings, quantum spins S would have mean-field and Curie–Weiss temperatures (S + 1)/S times as large as these classical ones.", "An element's sites are numbered as they come in the structure.", "The remaining notes are on the crystal's structure and ground state.", "r²SCAN can choose the wrong magnetic order, or give one to a crystal that really has none."], "caution": "Some of these results are doubtful; see the notes after them.", "structure": {"cell": {"a": 11.111, "b": 6.291, "c": 5.068, "beta": 110.21}, "sites": [["Ca", "4i", 0.2776, 0, 0.8402], ["Ru", "2a", 0, 0, 0], ["Ru", "4h", 0, 0.258, 0.5], ["O", "4i", 0.0982, 0, 0.4168], ["O", "4i", 0.4014, 0, 0.5588], ["O", "8j", 0.1086, 0.2183, 0.9]], "relaxed_in": "r²SCAN", "starting_structure": "a calculated one from the Open Quantum Materials Database"}, "values": {"neel_temperature_K": 64, "mean_field_temperature_K": 407, "curie_weiss_temperature_K": -144, "model_keeps_the_order": true, "magnon_bandwidth_meV": 85, "fastest_magnon_speed_km_per_s": 12, "mean_spins_with_what_they_induce_μB": {"Ru1": 1.99, "Ru2": 1.83}, "chief_couplings": [{"pair": "Ru1–Ru2", "distance_Å": 3.01, "neighbours": 4, "spins": "parallel", "J_meV": 4.0}, {"pair": "Ru1–Ru2", "distance_Å": 5.31, "neighbours": 4, "spins": "opposed", "J_meV": 1.1}, {"pair": "Ru1–Ru2", "distance_Å": 5.47, "neighbours": 4, "spins": "half opposed", "J_meV": -0.39}, {"pair": "Ru2–Ru2", "distance_Å": 3.04, "neighbours": 1, "spins": "opposed", "J_meV": -88.9}, {"pair": "Ru2–Ru2", "distance_Å": 3.25, "neighbours": 1, "spins": "parallel", "J_meV": 5.3}, {"pair": "Ru2–Ru2", "distance_Å": 5.07, "neighbours": 2, "spins": "parallel", "J_meV": 2.3}, {"pair": "Ru2–Ru2", "distance_Å": 6.02, "neighbours": 2, "spins": "parallel", "J_meV": 1.7}]}, "ground_state": {"method": "r²SCAN", "program": "dft", "energy_above_hull_meV_per_atom": 35, "magnetic_order": "antiferromagnetic"}, "notes_on_the_results": {"notes": ["In this calculation it is an insulator, with a gap of 0.40 eV. That is judged on a k-mesh, between whose points so narrow a gap may close. The moments on O3 (0.19 μB) and O1 (0.11 μB) count as induced, and not as spins. Induced moments are by Hirshfeld's partitioning.", "All of one atom's couplings add up to: Ru1 +16.6, Ru2 +110 meV. In such a sum each counts as positive where it favours this order. The model fades them out between 7 and 14 Å, and each sum is of the faded ones, though the chief couplings are given whole. In the model, parallel spins lie 60 meV per spin above this order, with the structure held.", "This order isn't quite stable in the model, but cooling it in UppASD finds nothing that is lower by a thousandth of its energy.", "In one direction its order has next to no stiffness, since its layers or chains are hardly coupled or since couplings cancel, and a lone layer or chain of such spins never quite orders. So the Monte Carlo's figure is only an estimate: the temperature at which the order spreads across the finite sample that was simulated, or across one of its layers. Whether and where the real crystal orders would depend on its anisotropy and on quantum fluctuations, which are left out.", "The magnons are from linear spin-wave theory without anisotropy. The long waves' speed in the slowest direction couldn't be settled.", "The response is on a k-mesh of 96 points, with a smearing of 0.05 eV.", "Moments on 4d and 5d elements, here Ru, often shrink when they're turned far, which this model leaves out.", "The remaining notes are on the crystal's structure and ground state.", "The crystal's relaxation began in space group P1 with 13 atoms in the primitive cell, and ended within 0.03 Å of the higher symmetry of space group C2/m.", "Without a U, the gap in r²SCAN of a compound with moments on an open d shell can be several times too narrow.", "The ground state leaves out spin–orbit coupling, which is strong on Ru, and can change or remove the moments, and with them the order and any gap."]}, "run_times": {"this_property": ["r²SCAN single point (26 atoms, 60 k-points, spin-polarised, light settings): 7 s on 16 vCPUs (AMD EPYC).", "r²SCAN single point with exchange couplings (26 atoms, 96 k-points, spin-polarised): 10 min on 16 vCPUs (Intel Xeon).", "UppASD, classical Heisenberg Monte Carlo temperature scan with the model's ground state and spin waves (6 spins and 644 couplings per cell, supercells of some thousands of spins): 2.6 min on 2 vCPUs (Intel Xeon).", "UppASD, classical Heisenberg Monte Carlo temperature scan with the model's ground state and spin waves, repeated with runs 16 times as long (6 spins and 644 couplings per cell, supercells of some thousands of spins): 31 min on 4 vCPUs (Intel Xeon).", "Together these used 4.9 vCPU-hours."]}}